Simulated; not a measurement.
{"formula": "PaMoO5", "space_group": "C2/c", "property": "magnetic ground state among collinear orders", "method": {"name": "r²SCAN", "program": "dft", "known_error": "On insulators without a U in our tests, it told rightly whether a magnet has a net moment or is an antiferromagnet in 124 of 135, missed measured ordered moments by 0.4 μB on average, and gave an order to 9 of 22 that really have none. Its competing phases and elements may have used any of our builds. Put on one zero, their energies agreed within 0.13 meV per atom in nine of ten, but about one magnetic run in fifty ended in another state."}, "notes": ["The moments are spins alone, and a site's is that within a sphere whose radius is about 0.4 of its atom's shortest bond. That holds only a third to three quarters of a 4d or 5d ion's spin.", "A label such as O1 counts that element's sites, in the structure's order.", "The values with spin–orbit coupling rest on a further run, with no atom moved and the spins started along c. All the others leave it out.", "Few compounds of Pa have been made, so a missing competing phase is likelier than usual."], "caution": "Some of these results are doubtful; see the notes after them.", "structure": {"cell": {"a": 8.813, "b": 6.427, "c": 7.574, "beta": 115.43}, "sites": [["Pa", "4e", 0, 0.4536, 0.25], ["Mo", "4a", 0, 0, 0], ["O", "4e", 0, 0.0676, 0.25], ["O", "8f", 0.0122, 0.2977, 0.9687], ["O", "8f", 0.2453, 0.025, 0.626]], "relaxed_in": "r²SCAN", "starting_structure": "a calculated one from the Alexandria database"}, "values": {"magnetic_order": "antiferromagnetic", "kind_of_order_is_decided_in_this_method": true, "net_moment_μB_per_formula_unit": 0.0, "site_moments_μB": {"Mo": [0.45, -0.45], "O1": [0.07, -0.07, 0.0]}, "with_spin_orbit": {"sizes_of_spin_moments_μB": {"Mo": 0.45}}, "without_it_on_the_same_k_points": {"sizes_of_spin_moments_μB": {"Mo": 0.45}}, "list_of_orders": [{"order": "spins opposed in none of the Mo–Mo pairs at 3.79 Å and half at 5.45 Å", "energy_meV_per_magnetic_atom": -5.9}, {"order": "parallel spins", "energy_meV_per_magnetic_atom": 0}, {"order": "the ground state's order (spins opposed in half of the Mo–Mo pairs at 3.79 Å and 3/4 at 5.45 Å)", "energy_meV_per_magnetic_atom": 4.1}, {"order": "spins opposed in none of the Mo–Mo pairs at 3.79 Å and all at 5.45 Å", "energy_meV_per_magnetic_atom": 5.0}]}, "ground_state": {"method": "r²SCAN", "program": "dft", "energy_above_hull_meV_per_atom": 57}, "notes_on_the_results": {"notes": ["By their coarse meshes of k-points, the list's energies can be several meV off.", "The crystal lies 57 meV per atom above another structure of this formula, one built by analogy with a form of UNbO₅, in space group Pcca.", "Spins are opposed in half of the Mo–Mo pairs at 3.79 Å and in 3/4 at 5.45 Å. The pairs that O bridges at over 140° are Mo–O–Mo at 3.79 Å (154°), half opposed.", "This is the lowest state found from nine collinear starts. The list's distances and energies, per Mo, are from rougher runs with fewer k-points, on the structure relaxed from parallel spins. With the two compared states relaxed and with the full k-points, this state lies 10.5 meV per Mo below parallel spins. The order that is lowest in the list ends 1.0 meV per Mo above this one. The list leaves out further states, from +10.8 up.", "In its magnetic order, a distortion shifts atoms by up to 0.05 Å, which is averaged out in the structure that is given. Before that averaging, Mo has 6 O at 1.92 to 1.98 Å.", "Without a U, the gap in r²SCAN of a compound with moments on an open d shell can be several times too narrow."]}}